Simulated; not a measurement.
{"formula": "C9H18Cl2N6OS", "space_group": "P-1", "property": "refractive index and optical absorption", "method": {"name": "r²SCAN+rVV10 by independent particles, moved to HSE06's gap, without excitons, local fields, phonons or spin–orbit coupling", "program": "dft", "known_error": "In our tests on three crystals of molecules or rare-gas atoms the refractive index was 6 to 9% too high, partly because their relaxed cells are denser than the measured ones."}, "notes": ["Local fields, which are strong in a molecule or a molecular ion, would lower the index most along its bonds, and can halve the birefringence, though they hardly changed a carbonate's.", "The onsets rest on HSE06's gap, which is too narrow in such crystals, and leave out excitons, which lower a real edge and so take back much of that error, or reverse it. In our two tests, that gap lay 0.3 and 0.4 eV above the measured edge of absorption.", "Coordinates of k are in the reciprocal axes of the conventional cell.", "The remaining notes are on the crystal's structure and ground state.", "In a crystal of molecules, the gap in r²SCAN+rVV10 was typically 35 to 45% narrower than by G₀W₀ in our tests."], "structure": {"cell": {"a": 7.553, "b": 10.212, "c": 10.552, "alpha": 69.71, "beta": 73.89, "gamma": 77.48}, "sites": [["C", "2i", 0.0114, 0.1683, 0.2503], ["C", "2i", 0.0287, 0.4195, 0.3877], ["C", "2i", 0.0383, 0.0789, 0.6205], ["C", "2i", 0.0858, 0.0255, 0.2906], ["C", "2i", 0.2422, 0.0426, 0.6171], ["C", "2i", 0.2407, 0.5067, 0.9476], ["C", "2i", 0.2771, 0.9944, 0.2385], ["C", "2i", 0.2836, 0.2372, 0.1125], ["C", "2i", 0.3877, 0.8534, 0.2668], ["H", "2i", 0.1147, 0.6018, 0.2533], ["H", "2i", 0.1337, 0.7991, 0.7077], ["H", "2i", 0.135, 0.4727, 0.9187], ["H", "2i", 0.1821, 0.4459, 0.6845], ["H", "2i", 0.1801, 0.5487, 0.0342], ["H", "2i", 0.1804, 0.8723, 0.0182], ["H", "2i", 0.1998, 0.0298, 0.9345], ["H", "2i", 0.2416, 0.6117, 0.5796], ["H", "2i", 0.23, 0.2691, 0.4628], ["H", "2i", 0.2747, 0.9476, 0.6986], ["H", "2i", 0.3207, 0.0278, 0.5177], ["H", "2i", 0.2899, 0.4712, 0.3264], ["H", "2i", 0.3128, 0.5844, 0.8592], ["H", "2i", 0.311, 0.7781, 0.2597], ["H", "2i", 0.2929, 0.1288, 0.6294], ["H", "2i", 0.4076, 0.8159, 0.3733], ["H", "2i", 0.4772, 0.1461, 0.8051], ["H", "2i", 0.5114, 0.0832, 0.1086], ["O", "2i", 0.2721, 0.938, 0.9696], ["N", "2i", 0.0331, 0.8013, 0.453], ["N", "2i", 0.0887, 0.291, 0.4678], ["N", "2i", 0.1061, 0.2721, 0.1641], ["N", "2i", 0.1483, 0.5414, 0.618], ["N", "2i", 0.1554, 0.5057, 0.3173], ["N", "2i", 0.3686, 0.1029, 0.1524], ["S", "2i", 0.4179, 0.3601, 0.9893], ["Cl", "2i", 0.0632, 0.2321, 0.8634], ["Cl", "2i", 0.4802, 0.6958, 0.6107]], "relaxed_in": "r²SCAN+rVV10", "starting_structure": "a measured one from the Crystallography Open Database"}, "values": {"refractive_index_at_long_wavelengths": 1.79, "electronic_permittivity": 3.23, "refractive_index_at_589_nm": 1.86, "refractive_index_at_589_nm_by_polarisation": {"at 18° from c": 1.56, "at 29° from a": 1.81, "at 41° from b": 2.21}, "birefringence_at_long_wavelengths": 0.504, "birefringence_at_589_nm": 0.648, "abbe_number": 12, "onset_of_direct_absorption_at_1_per_μm_eV": 3.43, "onset_above_band_gap_eV": 0.07, "onset_of_direct_absorption_at_10_per_μm_eV": 3.49, "direct_absorption_at_589_nm_per_μm": 0, "efficiency_of_an_ideal_solar_cell_0.5_μm_thick_by_direct_absorption_percent": 1.5}, "ground_state": {"method": "r²SCAN+rVV10", "program": "dft", "energy_above_hull_meV_per_atom": 176, "magnetic_order": "none"}, "notes_on_the_results": {"notes": ["Every transition is moved up by 0.77 eV, which makes the least direct gap 3.43 eV, as in HSE06. The band gap in HSE06 is 3.36 eV, and without phonons nothing is absorbed between the two.", "The transition across r²SCAN+rVV10's least direct gap, at a point near k = (0.36, −0.21, 0.4), is weak: its Kane energy 2|p|²/m is 0.40 eV, as a mean over polarisations. The first transition at that point whose mean Kane energy is 1 eV or more lies 0.35 eV higher. But absorption is strong just above that gap, so the transition across the least direct gap doesn't describe the edge.", "Some polarisation reaches 1 per μm at 3.43 eV, and at 3.88 eV all of them do, a spread of 0.46 eV. The first polarisation lies at 38° from b and the last at 22° from c, 87° apart.", "Up to 10 eV, the mean ε₂, smoothed by 0.1 eV, has peaks of 4.5 at 3.7 eV, 0.77 at 4.6 eV, 0.74 at 5.5 eV and 1.9 at 6.9 eV.", "The mean indices, the absorption, its onsets and the efficiency are from n and k averaged over the three principal polarisations, whose permittivities are the eigenvalues of the complex tensor. The electronic permittivity is the mean of those eigenvalues in the static limit, and so needn't be the mean index squared.", "The remaining notes are on the crystal's structure and ground state.", "Its volume ends 6% smaller than in the measured structure from which it began. The calculation leaves out thermal and zero-point expansion."]}, "run_times": {"this_property": ["HSE06 single point with band energies (74 atoms, 12 k-points, bands at 8 k-points): 66 s on 32 vCPUs (Intel Xeon).", "r²SCAN+rVV10 single point with independent-particle optics (74 atoms, 24 k-points, 287 bands, k·p interpolation between the k-points): 50 s on 16 vCPUs (Intel Xeon).", "r²SCAN+rVV10 single point with independent-particle optics (74 atoms, 24 k-points, 1 k-point for the optics, 103 empty bands): 44 s on 16 vCPUs (Intel Xeon).", "Together these used 60 vCPU-minutes."]}}